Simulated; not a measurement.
{"formula": "SbN2F5", "space_group": "Immm", "property": "Seebeck coefficient against doping and temperature", "of": {"carriers": "holes"}, "method": {"name": "Boltzmann equation at a constant relaxation time, on HSE06's bands with spin–orbit coupling", "program": "The DFT code and BoltzTraP2 26.3.1", "known_error": "In our only tests with gaps over 1 eV in r²SCAN, on three oxides and TiCoSb, whose gaps reach 2.2 eV, it fell short of all 14 measured coefficients, typically by a third. Our tests had bands that were fitted to HSE06's levels at fewer k-points."}, "notes": ["Each mass is that of one parabolic band with as many holes and the same conductivity or Seebeck coefficient.", "While one sign of carrier conducts, the coefficient depends on how the relaxation time changes with energy, and not on its length. The second set of values has scattering in proportion to the density of states, which in doped crystals missed measurements by more, nearly always falling short, and sometimes had the wrong sign.", "Doping only moves the Fermi level in the static crystal's bands, which is crude at 10²¹ per cm³. Phonon drag and polarons are left out, and whether the crystal can be so doped or so heated isn't calculated.", "The remaining notes are on the crystal's structure and ground state.", "The gap of a halide in r²SCAN+rVV10 is typically 25 to 35% too narrow, by our tests."], "caution": "Some of these results are doubtful; see the notes after them.", "structure": {"cell": {"a": 4.052, "b": 7.412, "c": 8.667}, "sites": [["Sb", "2a", 0, 0, 0], ["N", "4h", 0, 0.0738, 0.5], ["F", "2b", 0, 0.5, 0.5], ["F", "8l", 0, 0.1759, 0.1521]], "relaxed_in": "r²SCAN+rVV10", "starting_structure": "a calculated one from the Alexandria database"}, "values": {"net_doping_per_cm3": [1e+18, 1e+19, 1e+20, 1e+21], "seebeck_coefficient_microvolt_per_K": {"300 K": [825, 626, 428, 227], "600 K": [845, 647, 448, 246], "900 K": [855, 656, 458, 256]}, "seebeck_coefficient_with_scattering_by_density_of_states_microvolt_per_K": {"300 K": [836, 637, 439, 243], "600 K": [876, 678, 479, 279], "900 K": [883, 685, 486, 285]}, "seebeck_coefficient_by_axis_microvolt_per_K": {"a": {"300 K": [791, 592, 394, 200], "600 K": [868, 670, 471, 275], "900 K": [896, 698, 499, 301]}, "b": {"300 K": [825, 626, 428, 226], "600 K": [840, 642, 443, 241], "900 K": [848, 650, 451, 249]}, "c": {"300 K": [840, 641, 443, 246], "600 K": [883, 685, 486, 287], "900 K": [897, 699, 500, 300]}}, "conductivity_over_relaxation_time_1e18_per_ohm_m_s": {"300 K": [0.003, 0.03, 0.3, 2.9], "600 K": [0.0021, 0.021, 0.21, 2.0], "900 K": [0.0016, 0.016, 0.16, 1.5]}, "conductivity_over_relaxation_time_by_axis_1e18_per_ohm_m_s": {"a": {"300 K": [0.00027, 0.0027, 0.027, 0.23], "600 K": [0.00018, 0.0018, 0.018, 0.17], "900 K": [0.00016, 0.0016, 0.016, 0.15]}, "b": {"300 K": [0.0081, 0.081, 0.8, 7.8], "600 K": [0.0056, 0.056, 0.55, 5.3], "900 K": [0.004, 0.04, 0.4, 3.8]}, "c": {"300 K": [0.00063, 0.0063, 0.062, 0.6], "600 K": [0.00055, 0.0055, 0.055, 0.55], "900 K": [0.0005, 0.005, 0.05, 0.49]}}, "fermi_level_below_the_valence_band_top_eV": {"300 K": [-0.2, -0.14, -0.08, -0.02], "600 K": [-0.44, -0.32, -0.2, -0.08], "900 K": [-0.69, -0.51, -0.33, -0.15]}, "conductivity_mass_in_electron_masses": {"300 K": [9.4, 9.4, 9.5, 9.8], "600 K": [13, 13, 13, 14], "900 K": [18, 18, 18, 19]}, "seebeck_mass_in_electron_masses": {"300 K": [13, 13, 13, 12], "600 K": [7.6, 7.6, 7.6, 7.1], "900 K": [5.5, 5.5, 5.4, 5.1]}, "highest_power_factor_over_relaxation_time_1e10_W_per_m_K2_s": {"300 K": 15, "600 K": 12, "900 K": 9.8}, "doping_at_that_power_factor_per_cm3": {"300 K": 1e+21, "600 K": 1e+21, "900 K": 1e+21}, "seebeck_coefficient_at_that_power_factor_microvolt_per_K": {"300 K": 227, "600 K": 246, "900 K": 256}, "gap_of_these_bands_eV": 6.51}, "ground_state": {"method": "r²SCAN+rVV10", "program": "dft", "energy_above_hull_meV_per_atom": 21, "magnetic_order": "none"}, "notes_on_the_results": {"notes": ["The holes are so heavy that they may hop rather than move in bands, which the calculation assumes.", "HSE06's levels were calculated at every k-point. A rough fit to them, from r²SCAN's bands, served only to choose the first of those k-points.", "The bands have a gap of 6.51 eV, against a gap of 5.18 eV in r²SCAN with spin–orbit coupling.", "Within 0.3 eV of their top, the valence bands have maxima at the zone-boundary point k = (0, 0.5, 0.5) (one valley) and at a point near k = (0, 0.24, 0) (one valley, 0.21 eV lower). Here k is in the reciprocal axes of the conventional cell. Valleys with a barrier of under 15 meV between them count as one. Where two bands cross, the interpolation can make the crossing look like a valley.", "The sums count the calculated bands' states within 1.2 eV of the band edges, with BoltzTraP2's limit on the Fermi function's argument (fd._FD_XMAX) set to 60. For the second set, our script finds the mean squared velocity at each energy in bins of 0.005 meV, on up to eight randomly shifted k-meshes.", "BoltzTraP2 interpolated the bands from 111 k-points that symmetry leaves distinct, and misses further points near the edges by about 2 meV. As a check, the sums were repeated with those further points in the interpolation, with other random shifts. That changes the given tables of Seebeck coefficients and conductivities by 3% or less, with a coefficient's size taken as at least 86 μV/K and at most 500.", "The values without an axis are for grains of all orientations side by side. It can conduct under 5% as well along a as it does at best, so the coefficient there is of little use.", "The highest power factor is sought among the dopings of 10¹⁷ to 10²¹ per cm³ that give the coefficient the carriers' own sign, and leave the Fermi level within 0.5 eV of the gap. At 300, 600 and 900 K it is still rising at one of those limits.", "The remaining notes are on the crystal's structure and ground state.", "The crystal's relaxation began in space group C2/m with 8 atoms in the primitive cell, and ended within 0.03 Å of the higher symmetry of space group Immm.", "Learned potentials relaxed some other structures of this formula and put them higher, and DFT didn't calculate them, so one may still be lower."]}, "run_times": {"this_property": ["r²SCAN single point, 2 runs (8 atoms): 7 s (81 k-points) and 12 s (375 k-points) on 4 vCPUs (AMD EPYC).", "r²SCAN single point with band energies, 2 runs (8 atoms, 81 k-points): 8 s (bands at 26 k-points) and 13 s (bands at 102 k-points) on 4 vCPUs (AMD EPYC).", "r²SCAN+SOC single point with band energies, 3 runs (8 atoms, 81 k-points): from 8 s (bands at 72 k-points) to 9 s (bands at 73 k-points) on 16 vCPUs (AMD EPYC), summing to 25 s.", "r²SCAN+SOC single point with band energies (8 atoms, 81 k-points, bands at 12 k-points): 12 s on 4 vCPUs (AMD EPYC).", "Gaussian-process model of a hybrid's correction to the bands, 5 runs: 2 to 4 s each on 4 vCPUs (AMD EPYC), summing to 12 s.", "HSE06+SOC single point with band energies, 4 runs (8 atoms, 45 k-points, light settings): from 33 s to 43 s (both of those: bands at 20 k-points) on 16 vCPUs (AMD EPYC), summing to 2.6 min.", "HSE06+SOC single point with band energies (8 atoms, 45 k-points, bands at 221 k-points, light settings): 6.2 min on 16 vCPUs (Intel Xeon).", "BoltzTraP2, band interpolation and Boltzmann transport, 2 runs (8 atoms, 11 bands): 27 s (111 irreducible k-points) and 29 s (151 irreducible k-points) on 4 vCPUs (AMD EPYC).", "BoltzTraP2, band interpolation and search for valleys (8 atoms, 11 bands, 111 irreducible k-points): 3 s on 4 vCPUs (AMD EPYC).", "Together these used 2.6 vCPU-hours."]}}